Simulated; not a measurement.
{"formula": "BaBeUS4", "space_group": "P2_1/m", "property": "effective masses", "method": {"name": "r²SCAN without spin–orbit coupling or phonons, as the bare bands' conductivity masses, averaged over each edge's carriers at 300 K", "program": "The DFT code and BoltzTraP2 26.3.1"}, "notes": ["A carrier's mass is the harmonic mean over directions.", "The distance to the next band is the least at one k-point, among the states within 0.1 eV of the edge.", "A density-of-states mass is that of one band with both spins which would hold as many carriers.", "The moments are held in their order, which a real crystal may have lost at 300 K. Another order, even of nearly the same energy, can halve or double a heavy mass.", "In reality an actinide's 5f bands are much changed by spin–orbit coupling and by correlation, which are left out, so the figures for any edge that is made of them are only a rough guide.", "Coordinates of k are in the reciprocal axes of the conventional cell.", "The remaining notes are on the crystal's structure and ground state.", "A partly filled 5f shell has several states in r²SCAN, and a calculation can end in one that is up to 0.1 eV per atom above the lowest, with another gap and another ranking of the magnetic orders.", "The ground state's moments on uranium are the spins alone, without the orbital moments that spin–orbit coupling brings. The real moments on uranium, and their order, may be quite different, or they may vanish.", "r²SCAN puts the filled 5f levels of uranium too high and the empty ones too low, so the real gap may be much wider than r²SCAN's.", "With spin–orbit coupling a gap in r²SCAN is usually too narrow, so it needn't be nearer the real one than the gap without.", "r²SCAN can choose the wrong magnetic order, or give one to a crystal that really has none."], "caution": "Some of these results are doubtful; see the notes after them.", "values": {"electron_mass_mₑ": 6.0, "electron_masses_by_direction_mₑ": {"along b": 2.5, "at 19° from the normal to the bc plane": 13, "at 19° from c": 49}, "electron_density_of_states_mass_mₑ": 5.9, "effective_density_of_conduction_states_at_300_K_per_cm3": 3.6e+20, "conduction_bottom_at": "near k = (0.21, 0, −0.55)", "distance_to_the_next_conduction_band_of_its_spin_eV": 0.03, "distance_to_the_conduction_bottom_of_the_other_spin_eV": 0.76, "hole_mass_mₑ": 4.0, "hole_masses_by_direction_mₑ": {"along b": 2.0, "at 8° from a": 6.0, "at 8° from the normal to the ab plane": 12}, "hole_density_of_states_mass_mₑ": 3.5, "effective_density_of_valence_states_at_300_K_per_cm3": 1.6e+20, "valence_top_at": "zone-boundary point k = (0.5, 0, 0)", "distance_to_the_next_valence_band_of_its_spin_eV": 0.0, "distance_to_the_valence_top_of_the_other_spin_eV": 0.31}, "structure": {"cell": {"a": 6.223, "b": 6.452, "c": 8.459, "beta": 108.76}, "sites": [["Ba", "2e", 0.238, 0.25, 0.4345], ["Be", "2e", 0.7177, 0.25, 0.8209], ["U", "2e", 0.2659, 0.25, 0.9446], ["S", "2e", 0.9086, 0.25, 0.6549], ["S", "2e", 0.9238, 0.25, 0.071], ["S", "4f", 0.4938, 0.5016, 0.7812]], "relaxed_in": "r²SCAN", "starting_structure": "a calculated one from the Alexandria database"}, "ground_state": {"method": "r²SCAN", "program": "dft", "energy_above_hull_meV_per_atom": 33, "magnetic_order": "ferromagnetic", "kind_of_order_is_decided_in_this_method": false}, "notes_on_the_results": {"notes": ["Spin–orbit coupling, which is left out, takes much of r²SCAN's gap, so the real masses may be far from these, and even several times lighter.", "HSE06 puts the conduction bottom at Γ, so the electrons' masses may differ from these.", "HSE06 puts the valence top at Γ, so the holes' masses may differ from these.", "The gap of these bands, 0.72 eV, is well under HSE06's, 1.94, so their edges may be other states than the real ones, or have other shapes.", "The remaining notes are on the crystal's structure and ground state.", "The magnetic order is undecided, since the lowest states are too close to rank with confidence."], "on_the_method": {"known_error": "We have no test on magnets or on bands as narrow as its electrons' and holes', whose masses depend strongly on the functional, and whose real carriers often hop as small polarons."}}, "run_times": {"this_property": ["r²SCAN single point with band energies, 6 runs (14 atoms, 192 k-points, spin-polarised): from 26 s (bands at 1 k-point) to 79 s (bands at 320 k-points) on 16 vCPUs (Intel Xeon), summing to 5.0 min.", "BoltzTraP2, band interpolation and Boltzmann transport (14 atoms, 12 bands, 563 irreducible k-points): 6 s on 4 vCPUs (AMD EPYC).", "Together these used 81 vCPU-minutes."]}}